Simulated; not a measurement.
{"formula": "HoCuW2O8", "space_group": "P2/c", "property": "refractive index and optical absorption", "method": {"name": "r²SCAN by independent particles, moved to HSE06's gap, without excitons, local fields, phonons or spin–orbit coupling", "program": "our DFT code"}, "notes": ["If p, d or f levels of W form a band edge, spin–orbit coupling mixes them, which can brighten a weak or forbidden transition, though not one that parity forbids. The 4f electrons of Ho are held in the core, so every transition from or to them is missing, and the real crystal can absorb light below these onsets.", "The onsets share the error of HSE06's gap. In our tests on 25 oxides of early transition metals to which it gave 2 to 4 eV, HSE06 missed the measured gap, mostly an edge of absorption, by 0.4 eV on average, and was usually too wide.", "Coordinates of k are in the reciprocal axes of the conventional cell.", "The remaining notes are on the crystal's structure and ground state.", "Ho is calculated as trivalent, with its 4f electrons held in the core, so their moment and levels are left out. Its PAW file is pslibrary's, regenerated with an added f projector that was set by agreement with VASP.", "r²SCAN binds monovalent Cu in oxides too weakly against divalent Cu and the metal, by about 0.1 eV for each Cu atom in our test against measurement. So it makes Cu₂O unstable against CuO and Cu, though the real one is stable.", "r²SCAN puts Cu's and Ag's filled d levels too high, so such a compound's gap is typically 0.8 to 1.5 eV too narrow, and can close.", "The ground state's values with spin–orbit coupling are our DFT code's without it, plus the changes that VASP finds in r²SCAN, since our DFT code can't add it with our PAW files that hold 4f electrons in the core."], "structure": {"cell": {"a": 4.988, "b": 5.839, "c": 10.834, "beta": 113.55}, "sites": [["Ho", "2e", 0, 0.1925, 0.25], ["Cu", "2f", 0.5, 0.785, 0.25], ["W", "4g", 0.235, 0.3214, 0.9836], ["O", "4g", 0.1482, 0.4175, 0.615], ["O", "4g", 0.2115, 0.1286, 0.1075], ["O", "4g", 0.2716, 0.1312, 0.861], ["O", "4g", 0.3512, 0.3861, 0.4068]], "relaxed_in": "r²SCAN", "starting_structure": "a measured one from the Crystallography Open Database"}, "values": {"refractive_index_at_long_wavelengths": 2.41, "electronic_permittivity": 5.8, "refractive_index_at_589_nm": 2.76, "refractive_index_at_589_nm_by_polarisation": {"along b": 2.5, "at 34° from a": 2.71, "at 11° from c": 3.05}, "birefringence_at_long_wavelengths": 0.337, "birefringence_at_589_nm": 0.553, "abbe_number": null, "onset_of_direct_absorption_at_1_per_μm_eV": 2.29, "onset_above_band_gap_eV": 0.21, "onset_of_direct_absorption_at_10_per_μm_eV": 2.45, "direct_absorption_at_589_nm_per_μm": 0, "efficiency_of_an_ideal_solar_cell_0.5_μm_thick_by_direct_absorption_percent": 14.8}, "ground_state": {"method": "r²SCAN", "program": "our DFT code", "energy_above_hull_meV_per_atom": 16, "magnetic_order_without_4f_moments": "none"}, "notes_on_the_results": {"notes": ["Every transition is moved up by 1.01 eV, which makes the least direct gap 2.28 eV, as in HSE06. The band gap in HSE06 is 2.07 eV, and without phonons nothing is absorbed between the two.", "The transition across r²SCAN's least direct gap, at a point near k = (0.25, 0.5, 0.14), is weak: its Kane energy 2|p|²/m is 0.02 eV, as a mean over polarisations. No transition at that point up to 3.0 eV higher has a mean Kane energy of 1 eV.", "The polarisations' onsets lie close together: their spread, from where one reaches 1 per μm to where all do, is 0.03 eV.", "Up to 9 eV, the mean ε₂, smoothed, has peaks of 5.8 at 3.2 eV and 6.3 at 6.9 eV.", "The mean index rises by 0.3169 from 656 to 486 nm, for an Abbe number of 5.6, which doesn't count, since the crystal absorbs at or near those wavelengths.", "Sunlight (AM1.5G) offers 13.0 mA/cm² above the band gap of 2.07 eV, of which a film 500 nm thick on a mirror, with no reflection at its front, absorbs 9.1 by direct transitions. With only the radiative loss of a perfect absorber with that gap, a film's efficiency would be 14.8%."], "on_the_method": {"known_error": "We have no test with 4f electrons held in the core, and in our tests on 54 other crystals with direct gaps over 1.2 eV, it missed the refractive index measured below the gap by 3% on average."}}, "run_times": {"this_property": ["Our DFT code, HSE06 single point with band energies (24 atoms, 60 k-points, bands at 7 k-points): 6.9 min on 16 vCPUs (AMD EPYC).", "Our DFT code, r²SCAN single point with independent-particle optics, 2 runs (24 atoms, 75 k-points): 52 s (1 k-point for the optics, 61 empty bands) and 12 min (96 empty bands) on 4 vCPUs (AMD EPYC).", "Together these used 2.7 vCPU-hours."]}}